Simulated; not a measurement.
{"material": "amorphous Ga₆₆Zn₁₈In₈Sn₈ oxide", "nominal_atomic_percent": {"Ga": 26.94, "In": 3.27, "O": 59.18, "Sn": 3.27, "Zn": 7.35}, "how_its_cells_were_made": "The learned potential PET-MAD-S 1.6 cooled 6 melts of about 100 atoms (starting temperature 2900 to 3300 K) at 64 to 200 K/ps, with its pressure corrected to DFT's, to 45% of their starting temperature, and then to 300 K in a few ps. VASP, in r²SCAN+rVV10 without spin, then relaxed each glass's atoms and volume at 0 K. Springs kept the hot anions from pairing. So fast a quench leaves more disorder than a real glass has, and the composition may really crystallise or unmix.", "cell": "Number 6 of 6. One cell's values scatter about the glass's.", "atoms_in_the_cell": {"Ga": 27, "In": 3, "O": 60, "Sn": 4, "Zn": 7}, "structure": {"method": "A learned potential's quench, last relaxed in r²SCAN+rVV10 by our DFT code.", "cubic_cell_side_angstrom": 10.716, "positions_angstrom": {"Ga": [[8.98, 7.35, 4.91], [4.45, 3.19, 3.01], [2.13, 10.32, 1.56], [6.01, 0.93, 7.92], [6.76, 4.17, 7.97], [2.23, 0.15, 6.25], [3.4, 10.47, 9.23], [8.02, 10.51, 10.12], [5.64, 5.87, 10.63], [8.31, 7.39, 9.07], [6.42, 5.24, 4.54], [0.44, 10.7, 9.4], [4.34, 3.16, 9.24], [2.65, 4.66, 0.88], [9.23, 4.48, 3.88], [10.59, 2.22, 5.5], [4.54, 1.3, 0.9], [4.37, 5.6, 6.53], [2.55, 3.21, 6.47], [9.29, 1.58, 1.18], [0.43, 7.02, 10.64], [4.42, 8.71, 1.08], [3.34, 5.6, 3.93], [4.73, 0.84, 5.22], [7.02, 9.64, 5.72], [7.11, 7.14, 2.2], [8.99, 5.11, 0.8]], "In": [[1.32, 2.12, 2.92], [6.9, 10.65, 2.53], [1.7, 8.77, 4.09]], "O": [[3.38, 4.39, 5.36], [2.74, 3.99, 2.66], [5.22, 1.75, 3.75], [0.84, 10.41, 2.87], [1.95, 6.72, 3.76], [3.02, 8.87, 2.24], [1.02, 9.38, 5.97], [9.53, 5.6, 5.37], [6.54, 6.64, 9.11], [5.82, 4.28, 9.65], [0.32, 2.2, 1.15], [9.73, 10.51, 0.24], [0.65, 4.81, 9.12], [6.36, 0.59, 6.1], [4.03, 6.87, 7.85], [3.69, 5.82, 10.54], [2.79, 3.27, 10.41], [3.53, 1.63, 6.46], [7.67, 0.86, 8.67], [10.58, 1.71, 9.15], [1.95, 10.46, 10.5], [4.41, 1.31, 9.78], [7.95, 8.74, 1.86], [1.53, 7.6, 9.36], [5.05, 4.93, 3.31], [3.02, 1.21, 2.0], [6.13, 9.55, 4.09], [3.38, 4.25, 7.91], [8.61, 4.0, 7.86], [4.15, 8.8, 9.96], [4.84, 10.2, 7.99], [10.4, 3.1, 3.91], [7.35, 8.95, 9.41], [10.23, 8.1, 3.74], [5.22, 2.95, 1.34], [7.5, 3.92, 3.75], [5.23, 10.36, 1.3], [9.38, 6.94, 7.66], [0.37, 8.21, 1.29], [5.47, 7.27, 1.33], [7.35, 6.8, 4.03], [3.53, 10.05, 5.11], [7.16, 5.55, 1.13], [4.44, 6.7, 5.0], [8.96, 0.5, 2.82], [1.48, 1.45, 4.98], [9.51, 5.63, 2.48], [1.31, 6.3, 7.0], [8.63, 3.34, 0.81], [6.15, 5.06, 6.4], [1.05, 5.56, 0.94], [9.4, 1.22, 6.34], [8.68, 8.97, 5.71], [9.34, 6.55, 10.41], [6.11, 8.29, 6.59], [0.69, 3.48, 6.63], [7.45, 0.98, 0.74], [10.19, 9.48, 8.43], [5.62, 2.7, 7.8], [1.99, 0.06, 8.07]], "Sn": [[9.82, 9.46, 2.18], [10.33, 5.16, 7.33], [2.43, 5.92, 8.74], [5.46, 8.3, 8.47]], "Zn": [[9.93, 10.13, 6.61], [4.73, 8.52, 5.06], [6.97, 3.55, 1.81], [0.86, 3.02, 10.07], [9.06, 2.09, 8.08], [0.47, 6.56, 2.61], [0.61, 8.08, 7.59]]}}, "density": {"method": "The volume that VASP's r²SCAN+rVV10 gave after the learned potential's quench.", "known_error": "It was 4% from the measured density (root mean square) in 45 oxide glasses and dense films.", "g_per_cm3": 5.56}, "thermal_conductivity": {"method": "Calculated by the harmonic theory of Allen and Feldman, in r²SCAN+rVV10 without spin, by our plane-wave PAW DFT code. That relaxed the cell's atoms again at its volume, to 0.003 eV/Å, and found its force constants by perturbation theory, at 500 eV and Γ. They were interpolated to 4×4×4 wavevectors, with the long-ranged forces of the Born charges. A mode's diffusivity sums its couplings to the others by the heat flux, and we gave that sum's delta function a Gaussian's standard deviation of 1.1 meV, which is four spacings of the lower half of the modes. The modes have Bose–Einstein statistics, and the structure is frozen at every temperature. Anharmonicity, the long free paths of sound waves, any electrons' heat and a film's interfaces are left out.", "known_error": "It usually reads low, and it failed its check on films. For about 55 bulk oxide glasses at room temperature, it gave a median 0.8 of the measured value, and 0.65 to 1.1 for eight in ten. About a quarter of those were measured as diffusivities, which we multiplied by our own heat capacities. For 19 oxide and nitride films the median was 0.8 too, but that range was 0.5 to 1.6, and it predicted the changes between one laboratory's films no better than assuming none. In–Zn and In–Ga–Zn oxides read 0.45 to 0.75, and no oxide of Hf or Zr could be checked. Other temperatures are nearly unchecked, and the cold values can be much lower still, as Si₃N₄'s was at 100 K.", "at_300_k_w_per_m_k": 0.783, "along_x_y_and_z_at_300_k_w_per_m_k": [0.806, 0.827, 0.715], "by_temperature_w_per_m_k": {"100 K": 0.451, "150 K": 0.586, "200 K": 0.676, "250 K": 0.739, "300 K": 0.783, "400 K": 0.837, "500 K": 0.867, "600 K": 0.885}}, "dielectric_response": {"method": "Perturbation theory in r²SCAN+rVV10 by our DFT code, on a shifted 2×2×2 mesh, with the ions' part from the harmonic modes at Γ. One soft mode can dominate that part in a cell.", "known_error": "These weren't themselves checked against measurements. In 356 oxide cells both constants were a median 2% above those of a method in VASP, whose static constant erred by about 25% against measured oxides. That one was 1.6 to 1.8 times too high for five of nine films with much La or Zr, and only 0.4 to 0.6 of the four highest measured constants, those of Nb₂O₅, SrTa₂O₆, LaLuO₃ and a bismuth borate.", "electronic_dielectric_constant": 3.81, "static_dielectric_constant": 12.3, "mean_born_charges_e": {"Ga": 2.92, "In": 3.31, "O": -1.99, "Sn": 3.98, "Zn": 2.11}}, "notes_on_the_results": {"remarks": ["1 of the 6 melts showed Bragg peaks at first, and ended amorphous only when cooled again, faster."]}, "run_times": ["r²SCAN+rVV10 relaxation, perturbation theory with a field and Allen–Feldman sums in our DFT code (101 atoms): 637 s on 16 vCPUs (AMD EPYC)."]}